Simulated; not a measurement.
{"formula": "Sb4Se3S3", "space_group": "P2_1/m", "property": "vacancy", "of": {"defect": "Se vacancy", "site": ["Se", "2e", 0.443, 0.25, 0.3698], "charge": 0}, "method": {"name": "r²SCAN+rVV10 supercell, relaxed in a fixed cell", "program": "dft", "known_error": "In 25 pure metals the vacancy's energy was 0.3 eV from the measured one on average and up to 1.1 eV off, and five vacancies other than O's in compounds with a gap were 0.2 to 1.1 eV too low; no alloy or metallic compound was checked, and of magnetic compounds only two oxides, whose O vacancies were 0.3 and 0.9 eV too high."}, "notes": ["It is in a supercell of 60 atoms that repeats every 11.4 Å.", "In the compound the chemical potential of Se is at most its element's, and wherever it is lower, the vacancy costs less by as much.", "Only the neutral defect was calculated, though in a crystal with a gap a charged one may cost less.", "An element's sites are numbered in the order in which the structure lists them.", "The values leave out spin–orbit coupling.", "The remaining notes are on the crystal's structure and ground state.", "Without spin–orbit coupling, a narrow gap in r²SCAN+rVV10 of a compound of Sb, Te, Hg or Tl can be too wide as well as too narrow."], "structure": {"cell": {"a": 11.366, "b": 3.913, "c": 11.876, "beta": 91}, "sites": [["Sb", "2e", 0.0246, 0.25, 0.3555], ["Sb", "2e", 0.4655, 0.25, 0.858], ["Sb", "2e", 0.6762, 0.25, 0.5312], ["Sb", "2e", 0.8296, 0.25, 0.0269], ["Se", "2e", 0.443, 0.25, 0.3698], ["Se", "2e", 0.697, 0.25, 0.2094], ["Se", "2e", 0.817, 0.25, 0.7128], ["S", "2e", 0.0586, 0.25, 0.8836], ["S", "2e", 0.1237, 0.25, 0.5415], ["S", "2e", 0.3784, 0.25, 0.0462]], "relaxed_in": "r²SCAN+rVV10", "starting_structure": "an ordered model of a disordered alloy, made by putting other elements into a structure from the Materials Project or the Crystallography Open Database and relaxing it with the learned potential PET-OMat"}, "values": {"formation_energy_with_its_atom_put_in_its_element_eV": 1.77, "the_same_with_no_atom_moved_eV": 2.03, "element_as": "trigonal Se (space group P3_121)", "change_of_net_moment_muB": 0.0}, "ground_state": {"method": "r²SCAN+rVV10", "program": "dft", "energy_above_hull_meV_per_atom": 1, "magnetic_order": "none"}, "notes_on_the_results": {"notes": ["Of the sites that DFT relaxed, the cheapest is Se1.", "Relaxing moves the nearest atoms: 2 Sb by 0.21 Å inwards on average. The only distance that shortens by 0.4 Å or more, to under 3.6 Å, is Sb–Sb, from 3.91 to 3.27 Å.", "The crystal's gap in r²SCAN+rVV10 is 1.17 eV, and the vacancy leaves no level deep in it, and no free electrons or holes. Its filled levels lie up to about 0.2 eV above the valence band, so any electrons that it frees lie there or lower.", "A learned potential (PET-OMat) gave DFT its first guesses. It also pushed the atoms around this vacancy to look for other minima, and the lowest that it reached in that way led DFT to a higher form. From the undistorted crystal, DFT reached the same energy. Also relaxed: Se2 from a pushed guess, 0.01 eV higher (its largest move is Sb's 0.59 Å and its shortest new contact is S–Sb at 2.52 Å); Se3, 0.04 eV higher (its largest move is Sb's 0.55 Å and its shortest new contact is Sb–Sb at 3.49 Å); Se2 from its first guess, 0.07 eV higher (its largest move is Sb's 0.60 Å and its shortest new contact is Sb–Sb at 3.47 Å); Se1 from a pushed guess, 0.32 eV higher."]}, "run_times": {"this_property": ["The learned potential PET-OMat, relaxations of a supercell with a vacancy (59 atoms, 3 defect positions): 64 s on 16 vCPUs (AMD EPYC).", "r²SCAN+rVV10 relaxation in a fixed cell, 8 runs (59 atoms, 4 k-points): from 63 s (6 steps) to 2.2 min (9 steps) on 4 vCPUs, summing to 13 min.", "r²SCAN+rVV10 relaxation in a fixed cell, 2 runs (4 k-points): 26 s (60 atoms, 6 steps) and 44 s (59 atoms, 11 steps) on 16 vCPUs (AMD EPYC).", "r²SCAN+rVV10 single point, 25 runs: from 20 s (20 atoms, 36 k-points) to 3.2 min (59 atoms, 4 k-points, spin-polarised) on 4 vCPUs, summing to 38 min.", "r²SCAN+rVV10 single point (59 atoms, 4 k-points, spin-polarised): 22 s on 16 vCPUs (AMD EPYC).", "Together these used 4.1 vCPU-hours.", "Its runs, timed or not, include those on the perfect crystal, but not any shared ones behind its element's energy."]}}